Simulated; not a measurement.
{"reaction": "ZnMe → Zn + Me", "what": "Loss of Me from methylzinc as a radical, in the gas", "ligands": {"Me": "methyl"}, "about": "Each species is calculated as one uncharged molecule in vacuum, in its lowest form found, whatever its form in a real solid, liquid or vapour. Molecules are chosen to fill series, and some have never been made.", "series": ["Loss of Me from MMe as a radical, in the gas", "Loss of X from ZnX as a radical, in the gas"], "method": {"program": "The DFT code, in Gaussian basis sets, with all electrons and scalar relativity (X2C).", "structures": "Shapes, conformers and spins were searched with the learned potential OrbMol-v2. The lowest few of each spin were then relaxed in PBE0-D3(BJ), which also gave the harmonic vibrations. That used x2c-TZVPPall on C and H, and the energies' basis on other atoms.", "energies": "Single points on those structures, each with a search for lower electronic states, in x2c-TZVPPall (quadruple zeta from K on) with added diffuse functions, and with no counterpoise correction. Open shells are unrestricted, and so is a singlet where that lowers it. Each species has the spin that is lowest in ωB97M-V, which is the main method. ωB97M(2) is a double hybrid.", "CCSD(T)": "On restricted Hartree–Fock orbitals, in x2c-TZVPPall, plus MP2's change on going to x2c-QZVPPall with added diffuse functions. Hf to Hg instead have cc-pwCVTZ-PP and cc-pwCVQZ-PP, with core potentials. The valence is correlated, with any shells just under it, and the rest is frozen. It isn't extrapolated to a complete basis.", "thermal_terms": "An ideal gas at 1 bar, of rigid rotors with PBE0-D3(BJ)'s unscaled harmonic vibrations. The entropy of modes under about 100 cm⁻¹ is damped by Grimme's formula. Only one conformer counts, so entropies and free energies of floppy molecules are rough. All the methods share these terms, and the spin–orbit shift.", "charges_and_bond_orders": "Intrinsic charges and spin populations come from the DFT code's own form of intrinsic atomic orbitals, and bond orders are Wiberg–Mayer indices in similar orbitals.", "spin_orbit_coupling": "Only degenerate radicals' first-order lowering is counted, from their PBE0 orbitals, or for a free atom from the DFT code's built-in PBE atom."}, "check_against_measurements": "On 36 measured main-group bond enthalpies (nearly all to H, halogens or alkyls, and none of them to Ga or In), ωB97M-V is off by a mean of 10 kJ/mol (3.1%), and passes the marks that were set beforehand. Its changes between like molecules are 18% off, and 40 of the 40 clear ones have the right sign. The other methods' mean errors are PBE0-D3(BJ) 4.7% on 39, r²SCAN-D4 5.4% on 39, ωB97M(2) 3.3%, CCSD(T) 3.3% on 38. Cases that the two ωB97M functionals were probably fitted to don't count for those.", "check_of_the_search": "Of 139 random reactions that were searched again, with 2.5 times the effort and other random starts, 0 of 263 species and 2 of 32 saddles came out over 4 kJ/mol lower. The largest fall in a barrier was 41 kJ/mol (13%). The reaction enthalpies moved by a mean of 0.1 kJ/mol (0.04%). That leaves out 1 whose repeat hadn't ended.", "products_less_reactants": {"enthalpy_at_298_K_kJ_per_mol": {"ωB97M-V": 68.7, "PBE0-D3(BJ)": 74.5, "r²SCAN-D4": 74.1, "ωB97M(2)": 72.2, "CCSD(T)": 68.2}, "agreement": "The 5 values agree on its sign. They span 6 kJ/mol, or 9% of ωB97M-V's.", "its_parts_kJ_per_mol": {"ωB97M-V electronic energy": 75.0, "spin–orbit shift": 0.0, "PBE0-D3(BJ) zero-point energy": -11.4, "heating to 298 K": 5.2}, "PBE0-D3(BJ)_entropy_at_298_K_J_per_mol_K": 101, "ωB97M-V_Gibbs_energy_at_1_bar_kJ_per_mol": {"298 K": 39, "500 K": 18, "700 K": -4}, "D3(BJ)_dispersion's_part_of_PBE0's_value_kJ_per_mol": 3.5}, "the_broken_bond_in_PBE0-D3(BJ)": {"ligand": "Me", "distances_Å": {"Zn–C": 2.005}, "bond_order": 0.64, "relaxed_force_constant_N_per_m": 138, "ligand's_intrinsic_charge_e": -0.57, "ligand's_Bader_charge_e": -0.32, "electronic_energy_to_part_the_unrelaxed_fragments_kJ_per_mol": 107, "their_relaxation_afterwards_kJ_per_mol": {"the rest": 0, "the ligand": -26}}, "ceilings_on_the_rate": {"method": "A rough ceiling, as no path was searched: the equilibrium constant, times the rate at which the two products would rejoin if every collision of hard spheres 5 Å across did so, and at most kT/h. A barrier to rejoining, a change of spin or the need to line up makes the real rate lower, perhaps by powers of ten. It's the forward rate alone, in the high-pressure limit, so a small molecule at a reactor's pressure can be far slower, and a surface far faster. The rates aren't checked against measurements, and an error of 10 kJ/mol changes one 8-fold at 300 °C. The methods share their entropies, whose error can be tenfold too, and isn't in the spread.", "200 °C": {"log10_of_the_rate_per_s": {"ωB97M-V": 7.8, "PBE0-D3(BJ)": 7.1, "r²SCAN-D4": 7.2, "ωB97M(2)": 7.4, "CCSD(T)": 7.8}, "spread_across_methods_in_powers_of_ten": 0.7, "in_ωB97M-V": {"set_by": "the products' parting", "ΔH_kJ_per_mol": 70, "log10_of_the_prefactor_of_exp(−ΔH/RT)_per_s": 15.5}}, "300 °C": {"log10_of_the_rate_per_s": {"ωB97M-V": 9.1, "PBE0-D3(BJ)": 8.6, "r²SCAN-D4": 8.6, "ωB97M(2)": 8.8, "CCSD(T)": 9.1}, "spread_across_methods_in_powers_of_ten": 0.6, "in_ωB97M-V": {"set_by": "the products' parting", "ΔH_kJ_per_mol": 70, "log10_of_the_prefactor_of_exp(−ΔH/RT)_per_s": 15.5}}, "400 °C": {"log10_of_the_rate_per_s": {"ωB97M-V": 10.0, "PBE0-D3(BJ)": 9.6, "r²SCAN-D4": 9.6, "ωB97M(2)": 9.7, "CCSD(T)": 10.1}, "spread_across_methods_in_powers_of_ten": 0.5, "in_ωB97M-V": {"set_by": "the products' parting", "ΔH_kJ_per_mol": 70, "log10_of_the_prefactor_of_exp(−ΔH/RT)_per_s": 15.5}}}, "species": [{"species": "ZnMe", "name": "methylzinc", "formula": "CH3Zn", "spin": "doublet", "⟨S²⟩_in_ωB97M-V": 0.756, "starts_relaxed": {"by the learned potential": 16, "by DFT, until clearly higher": 3}, "in_PBE0-D3(BJ)": {"bonds_to_the_centre": [{"ligand": "Me", "count": 1, "distances_Å": {"Zn–C": 2.005}, "bond_order": 0.64, "relaxed_force_constant_N_per_m": 138, "ligand's_intrinsic_charge_e": -0.57}], "centre's_charge_e": {"intrinsic": 0.57, "Bader": 0.32}, "centre's_intrinsic_spin_population": 0.57, "dipole_moment_D": 0.25, "highest_filled_level_eV": -5.12, "orbital_gap_eV": 2.98, "zero_point_energy_kJ_per_mol": 89.6, "entropy_at_298_K_J_per_mol_K": 254, "strongest_harmonic_infrared_bands_[cm⁻¹,km/mol]": [[452, 9], [1099, 5], [1432, 8], [3048, 14], [3156, 14]], "atoms_Å": "Zn 0.000 0.000 0.000; C -0.576 1.167 -1.526; H -1.552 1.592 -1.293; H -0.636 0.559 -2.429; H 0.159 1.962 -1.656"}}, {"species": "Zn", "name": "zinc atom", "formula": "Zn", "spin": "singlet", "spins_tried": ["singlet", "triplet"], "in_PBE0-D3(BJ)": {"dipole_moment_D": 0.0, "highest_filled_level_eV": -6.69, "orbital_gap_eV": 6.14, "zero_point_energy_kJ_per_mol": 0.0, "entropy_at_298_K_J_per_mol_K": 161, "atoms_Å": "Zn 0.000 0.000 0.000"}}, {"species": "Me", "name": "methyl radical", "formula": "CH3", "smiles": "[CH3]", "spin": "doublet", "⟨S²⟩_in_ωB97M-V": 0.753}], "run_times": ["search over shapes, conformers and spins, with the learned potential OrbMol-v2, 2 runs (4 to 5 atoms): 14 to 18 s each on 4 vCPUs (AMD EPYC).", "PBE0-D3(BJ) relaxations and vibrations, in the DFT code, 3 runs (1 to 5 atoms): 7 to 45 s each on 4 vCPUs (AMD EPYC, Intel Xeon).", "single points in four functionals, with PBE0's charges and bond orders, in the DFT code, 3 runs (1 to 5 atoms): 11 to 32 s each on 4 vCPUs (AMD EPYC).", "CCSD(T) in a triple-zeta basis, and MP2 in a quadruple-zeta one, in the DFT code, 3 runs (1 to 5 atoms): 3 to 20 s each on 4 vCPUs (AMD EPYC).", "PBE0-D3(BJ) single points of the two unrelaxed fragments, in the DFT code (1 atoms): 3 s on 4 vCPUs (AMD EPYC)."]}